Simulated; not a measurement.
{"formula": "V2O5", "space_group": "Cc", "property": "point defect", "of": {"defect": "S on O's site", "site": ["O", "4a", 0.5167, 0.1575, 0.0203]}, "method": {"name": "r²SCAN supercell at one k-point, searched from several starting structures in PBEsol, corrected for its size, and set against HSE06's band edges", "program": "VASP 6.6.1, with our DFT code for the band edges and the permittivity, and pydefect 0.10.1 for the correction"}, "notes": ["The remaining notes are on the crystal's structure and ground state.", "The gap in r²SCAN is typically 20 to 30% too narrow, by our tests."], "caution": "Some of these results are doubtful; see the notes after them.", "structure": {"cell": {"a": 7.603, "b": 7.31, "c": 7.568, "beta": 116.41}, "sites": [["V", "4a", 0, 0.1266, 0], ["V", "4a", 0.2024, 0.2708, 0.7061], ["O", "4a", 0.1191, 0.2632, 0.9038], ["O", "4a", 0.1623, -0.0197, 0.1732], ["O", "4a", 0.3306, 0.5039, 0.3222], ["O", "4a", 0.3906, 0.245, 0.6119], ["O", "4a", 0.5167, 0.1575, 0.0203]], "relaxed_in": "r²SCAN", "starting_structure": "a calculated one from the Open Quantum Materials Database"}, "values": {"stable_charges": null, "transition_levels": null, "formation_energy_with_fermi_level_at_valence_band_top_eV": null, "formation_energy_with_fermi_level_in_mid_gap_eV": null}, "ground_state": {"method": "r²SCAN", "program": "our DFT code", "energy_above_hull_meV_per_atom": 15, "magnetic_order": "none"}, "notes_on_the_results": {"notes": ["Charges from +4 to −2 were calculated, in a supercell of 70 atoms whose images lie 10.5 Å apart. There, at one mean-value k-point, away from Γ, VASP relaxed 24 defect structures with PBEsol, and then, with r²SCAN, the best at each charge that the defect held. A relaxation stops, often at its first step in the second functional, once it is predicted to gain under 4 meV more in the first or 8 meV in the second, and that gain is counted. One that runs out of steps may have up to 50 meV left. The size correction (after Kumagai and Oba) uses a static permittivity of 16 to 34 by axis. Of three sites it is on the one that is lowest at a charge of 0, by 0.35 and 0.44 eV in PBEsol. Its other charges were started only there, and on another site its levels may differ. Of the five sites that O has, only three were calculated.", "The band edges are HSE06's, by our DFT code, 3.0 eV apart. Aligned by the mean electrostatic potential, HSE06's valence-band top lies 0.62 eV below r²SCAN's, and its conduction-band bottom 0.49 eV above r²SCAN's, whose gap is 1.86 eV with the supercell's settings. Unless it is said below, a deep level stays put while those edges move, so its depth changes by that edge's shift.", "The defect's levels aren't settled, since at a charge of +4 the whole cell rearranged. Started from the same rearrangement, the perfect supercell gains nothing that matters in PBEsol, so the rearrangement is the defect's own, and reaches too far for this cell.", "The study goes on without counting those runs of the defect, so none of the numbers below is settled. As the Fermi level rises through the gap, the defect's charge goes from +4 to +3, then +2, then 0. (+4/+3) lies 1.84 eV above the valence-band top and 1.14 eV below the conduction-band bottom. (+3/+2) lies 1.90 eV above the valence-band top and 1.07 eV below the conduction-band bottom. (+2/0) lies 1.99 eV above the valence-band top and 0.99 eV below the conduction-band bottom. It takes more than one electron at once (negative U), and there the charge +1 lies 0.45 eV higher. At a charge of +4 the electron has a wide orbital made of the band's own states, so that electron's energy is counted from the conduction-band bottom, and moves with it from r²SCAN to HSE06. But one of the defect's orbitals is on the border between those that move with their band edge and those that don't, which leaves its deepest level (between 0.80 and 1.14 eV from the nearer band edge), its formation energy and its level (+4/+3) unsettled.", "At a charge of 0, it has 1 V at 2.01 Å, where O had 1 V at 1.57 Å, and lies 0.4 Å off the site. At a charge of +2, it has 1 O at 1.62 Å, where O had 1 V at 1.57 Å (of which 1 V is now 2.27 Å away), and lies 0.8 Å off the site, and 3 O atoms have moved 0.6 to 0.8 Å off their sites. At a charge of +3, with one unpaired electron and 55% of the atoms' spin on one S, it has 1 O at 1.56 Å, where O had 1 V at 1.57 Å (of which 1 V is now 2.60 Å away), and lies 0.8 Å off the site, and one O atom has moved 1.1 Å towards the defect's site. At a charge of +4, it has 2 O at 1.57 Å, where O had 1 V at 1.57 Å (of which 1 V is now 3.05 Å away), and lies 1.5 Å off the site, and one V atom has moved 1.2 Å away from the defect's site.", "Formation energy, not settled: 1.54 eV with the Fermi level in mid-gap (−4.41 eV at the valence-band top and 3.31 eV at the conduction-band bottom), under the conditions of growth that favour the defect most, with chemical potentials, counted from the elements at 0 K, of −1.77 eV for S and −1.24 eV for O, in equilibrium with solid V₆O₁₃ from the Materials Project and solid VO(SO₄) from the Materials Project. Where the energy is below zero, the defect would form until it had moved the Fermi level.", "At a charge of 0 the defect can capture a hole from the valence-band top, which frees 1.54 eV. Its luminescence isn't settled, since its levels aren't, so these numbers are only for information. The atoms then move, by 2.5 amu^½ Å in mass-weighted distance, and give 0.81 eV to phonons, so the emission peaks at 0.73 eV. Of that relaxation, 0.28 eV is the correction for the cell's size, mostly for the ions' polarisation beyond it. The motion and its forces are only those within the cell. By the forces that set off that motion, the phonons' mean energy is 68 meV, and so the Huang–Rhys factor is 12. That makes the band 0.55 eV wide at half its height in the cold, and 0.59 eV at 300 K. The two states' parabolas cross 0.17 eV up, which is the classical barrier to capture without light. Any error in HSE06's gap passes into these energies. This capture is at the level (+1/0), 1.54 eV above the valence-band top and 1.43 eV below the conduction-band bottom. That isn't among the levels above, since the state at a charge of +1 misses being stable by 0.45 eV where it comes nearest. In that state, with one unpaired electron and 53% of the atoms' spin on one S, it has 1 V at 2.18 Å, where O had 1 V at 1.57 Å, and lies 0.4 Å off the site.", "At a charge of +4 at least one starting structure didn't settle, or rearranged the whole cell, and is left out.", "These further numbers aren't settled. Another state at a charge of +4 isn't counted, since the whole cell rearranged. If it is counted, then by r²SCAN's own states, at +4, +3, +2, +1 and 0, (+4/0) lies 0.86 eV below the conduction-band bottom. The formation energy in mid-gap is then 0.81 eV, under the conditions of growth that favour the defect most.", "No charge more positive than +4 was calculated, though it may reach one, so a level may be missing, and the formation energy too high. An electron that might trap itself beside it wasn't sought. Only the nearest neighbours are listed, so longer bonds may be left out.", "The remaining notes are on the crystal's structure and ground state.", "The crystal lies 15 meV per atom above another structure of this formula, one from our own calculations in space group P4/n."], "on_the_method": {"known_error": "This sort of defect wasn't checked systematically, but donors' levels deeper than 0.1 eV were 0.4 eV from measured ones on average, and anion vacancies' 0.6 eV; formation energies were 0.5 eV off for Schottky and Frenkel pairs, nearly all in halides, and a like calculation of neutral oxygen vacancies was 0.8 eV off."}}, "run_times": {"this_property": ["Our DFT code, r²SCAN single point (14 atoms, 63 k-points): 11 s on 4 vCPUs (AMD EPYC).", "Our DFT code, HSE06 single point with band energies (14 atoms, 63 k-points, bands at 2 k-points): 73 s on 16 vCPUs (AMD EPYC).", "Our DFT code, r²SCAN single point with band energies (14 atoms, 96 k-points, bands at 4 k-points): 15 s on 4 vCPUs (AMD EPYC).", "Our DFT code, r²SCAN DFPT Γ-point phonons, permittivity and Born charges with their ground state (14 atoms, 100 k-points, further k-points of its own for the field's response): 50 s on 16 vCPUs (AMD EPYC).", "pydefect, finite-size charge corrections, 30 runs: 2 to 3 s each on 4 vCPUs (AMD EPYC), summing to 81 s.", "Its runs, timed or not, include those on the perfect crystal, and any on an element, but not those behind its hull of competing phases."]}}